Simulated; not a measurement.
{"conductor": "Pt (fcc)", "space_group": "Fm-3m (225)", "shape": "a free-standing wire along [110]", "atoms_in_the_bare_cut's_repeat": "Pt55", "nominal_diameter_nm_at_PBEsol's_lattice": 1.95, "series": ["The wires of Pt (fcc) along [110]"], "about": "The ballistic conductance counts the channels that are open along the current, with the atoms at rest. It's the most that this perfect periodic structure could pass, with ideal contacts, and isn't a resistivity: a real line conducts far less once it's longer than a mean free path, and roughness can scatter its surface's states most.", "method": "Plane-wave PAW DFT in VASP, in PBEsol, r²SCAN and RPBE, at 450 eV, with the datasets Pt, about 11 Å of vacuum and no dipole correction. The structure is PBEsol's, and in r²SCAN and RPBE it's scaled evenly to that method's own bulk volume, without being relaxed again. The self-consistent run, which gives the work function, has a Gaussian smearing of 0.06 eV, and k-points that span 60 Å or more. In its fixed potential we took the bands and their slopes at 69 k-points in PBEsol, on a mesh that is 3 times as fine near the Fermi level. Our own script then continued each level linearly across its cell of that mesh, found the chemical potential at 300 K, and averaged the number of open channels over the electrons' energies. The bulk's values are calculated likewise, along the same direction. The nominal diameter and cross-section are those of a cylinder that holds the conductor's atoms at the bulk's mean volume for an atom. The excess energy is at 0 K, over as much of the bulk crystal as its atoms make. 1 fΩ m² is 10⁻¹⁵ Ω m², and one quantum is 77.5 µS.", "structure_found_by": "Of the round cuts of about this diameter through the crystal, we took the one that breaks the fewest bonds for its girth, by a count of bonds and not by DFT. It keeps PBEsol's bulk lattice along its axis, in the shortest repeat. PBEsol relaxed all its atoms, both as cut and from a shaken start with no symmetry. The shaken one ended no lower, to within 14 meV, so PBEsol then relaxed the other. Longer repeats and other packings weren't searched, so it needn't be the lowest form, and a real wire might reconstruct or break up. PBEsol's relaxation has 0.1 eV of smearing, and k-points that span 40 Å or more. With those it also tried a start with parallel moments and one with mixed signs. No moment of 0.1 μB stayed that lowers the cell by 3 meV, so the final runs start with no spin.", "tests": "Our sums gave free electrons' exact conductance within 1% in one, two and three dimensions, but they can miscount at a node or a small gap, usually upwards, unless the mesh there is very fine. Several metals' bulk conductances are within about 1% of those that a second code, our DFT code, gave by another method, and CoSi's and CuAl2's within 3%. A finer mesh moved most tested bulks' by at most about 1%. In six wires, of Cu, Ru, Mo, NiAl, CoSi and NbAs, a cutoff of 600 eV, 5 Å more vacuum or denser k-points in the self-consistent run moved r²SCAN's conductance by at most 1.3%, its excess energy by 0.2% and its work function by 0.09 eV (2%). Two other settings matter more. ", "lab_check": "The conductance hasn't been checked against measurements. The work functions missed our check, on 24 clean faces of ten elements, in films of 1.5 nm or more, against Derry, Kern and Worth's recommended values (as arXiv:1902.07811 quotes them). On average r²SCAN's were 0.28 eV (5.9%) off, PBEsol's 0.20 eV (4.2%) and RPBE's 0.41 eV (8.7%), mostly too low, where our mark was 5%. Their changes between faces were 38 to 43% off, against a mark of 35%, though about 89% had the right sign.", "results": {"PBEsol": {"ballistic_conductance_along": {"[110]": {"in_quanta_of_2e2_over_h": 51.3, "per_area_of_the_cross_section_per_fOhm_m2": 1.33, "the_bulk's_per_fOhm_m2": 2.14, "over_the_bulk's": 0.623, "quanta_with_the_chemical_potential_shifted_by_eV": {"-0.2": 53.3, "-0.1": 53.6, "+0.1": 46.5, "+0.2": 41.9}, "conductivity_over_the_bulk's_if_all_states_had_one_lifetime": 0.39}}, "density_of_states_at_the_chemical_potential_per_eV_and_atom_of_the_conductor": 1.97, "the_bulk's_density_of_states": 2.0, "work_function_eV": 5.69, "excess_energy_eV_per_atom": 0.401, "excess_energy_per_nominal_surface_J_m2": 2.08}, "r²SCAN": {"lengths_scaled_by": 1.0068, "ballistic_conductance_along": {"[110]": {"in_quanta_of_2e2_over_h": 49.8, "per_area_of_the_cross_section_per_fOhm_m2": 1.28, "the_bulk's_per_fOhm_m2": 2.03, "over_the_bulk's": 0.628, "quanta_with_the_chemical_potential_shifted_by_eV": {"-0.2": 51.4, "-0.1": 51.6, "+0.1": 46.0, "+0.2": 41.6}, "conductivity_over_the_bulk's_if_all_states_had_one_lifetime": 0.408}}, "density_of_states_at_the_chemical_potential_per_eV_and_atom_of_the_conductor": 1.82, "the_bulk's_density_of_states": 1.97, "work_function_eV": 5.63, "excess_energy_eV_per_atom": 0.369, "excess_energy_per_nominal_surface_J_m2": 1.89}, "RPBE": {"lengths_scaled_by": 1.0189, "ballistic_conductance_along": {"[110]": {"in_quanta_of_2e2_over_h": 50.2, "per_area_of_the_cross_section_per_fOhm_m2": 1.26, "the_bulk's_per_fOhm_m2": 2.01, "over_the_bulk's": 0.625, "quanta_with_the_chemical_potential_shifted_by_eV": {"-0.2": 52.4, "-0.1": 52.2, "+0.1": 45.2, "+0.2": 40.8}, "conductivity_over_the_bulk's_if_all_states_had_one_lifetime": 0.399}}, "density_of_states_at_the_chemical_potential_per_eV_and_atom_of_the_conductor": 2.12, "the_bulk's_density_of_states": 2.21, "work_function_eV": 5.43, "excess_energy_eV_per_atom": 0.289, "excess_energy_per_nominal_surface_J_m2": 1.45}}, "agreement_on_the_conductance_per_area": {"[110]": {"range_across_methods_as_percent_of_their_mean": 6, "it_is": "below the bulk's in every method"}}, "inside_the_wire": {"about": "In PBEsol. The shares of the conductance along [110] weigh each state by its projections on the atoms' spheres, which favour d orbitals.", "a_bond_joins_atoms_of_the_ideal_cut_within_A": 3.32, "percent_of_the_bulk's_bonds_lost": 13, "mean_change_in_a_bond's_length_percent": -0.6, "widest_distance_across_between_nuclei_A": 18.8, "percent_of_atoms_that_lost_a_bond": 42, "percent_of_the_conductance_on_those": 37}, "structure_in_PBEsol": {"repeat_A": [[2.7698, 0.0, 0.0]], "currents'_directions": {"[110]": [1.0, 0.0, 0.0]}, "atoms_A": [["Pt", 0.0, 6.384, 14.019], ["Pt", 0.0, 8.001, 11.732], ["Pt", 1.385, 8.764, 13.987], ["Pt", 1.385, 5.617, 11.761], ["Pt", 1.385, 7.174, 16.267], ["Pt", 1.385, 10.385, 11.727], ["Pt", 1.385, 4.005, 13.999], ["Pt", 1.385, 7.19, 9.496], ["Pt", 0.0, 9.534, 16.246], ["Pt", 0.0, 11.151, 13.96], ["Pt", 0.0, 4.787, 16.251], ["Pt", 0.0, 9.574, 9.483], ["Pt", 0.0, 3.24, 11.754], ["Pt", 0.0, 4.818, 9.523], ["Pt", 0.0, 7.941, 18.548], ["Pt", 0.0, 12.791, 11.691], ["Pt", 1.385, 11.875, 16.186], ["Pt", 1.385, 5.612, 18.52], ["Pt", 1.385, 11.988, 9.504], ["Pt", 0.0, 1.612, 14.012], ["Pt", 0.0, 6.405, 7.236], ["Pt", 1.385, 2.371, 16.206], ["Pt", 1.385, 8.726, 7.22], ["Pt", 1.385, 10.259, 18.522], ["Pt", 1.385, 13.538, 13.885], ["Pt", 1.385, 2.434, 9.511], ["Pt", 1.385, 0.903, 11.776], ["Pt", 1.385, 4.06, 7.312], ["Pt", 0.0, 3.248, 18.4], ["Pt", 0.0, 11.087, 7.315], ["Pt", 0.0, 12.585, 18.396], ["Pt", 0.0, 14.195, 16.119], ["Pt", 0.0, 6.342, 20.859], ["Pt", 0.0, 14.437, 9.414], ["Pt", 1.385, 8.665, 20.871], ["Pt", 1.385, 15.222, 11.599], ["Pt", 0.0, -0.087, 16.276], ["Pt", 0.0, 7.973, 4.879], ["Pt", 0.0, 0.092, 9.531], ["Pt", 0.0, 1.672, 7.295], ["Pt", 1.385, -0.8, 14.089], ["Pt", 1.385, 5.673, 4.936], ["Pt", 1.385, 4.037, 20.77], ["Pt", 1.385, 13.585, 7.27], ["Pt", 0.0, 10.973, 20.822], ["Pt", 0.0, 15.945, 13.792], ["Pt", 1.385, 0.752, 18.422], ["Pt", 1.385, 10.275, 4.955], ["Pt", 0.0, -1.384, 11.842], ["Pt", 0.0, 3.36, 5.134], ["Pt", 1.385, 14.949, 18.361], ["Pt", 0.0, 1.729, 20.529], ["Pt", 0.0, 12.588, 5.174], ["Pt", 1.385, 16.465, 16.059], ["Pt", 1.385, 13.284, 20.557]]}, "run_times": ["PBEsol relaxation of a bulk crystal, in VASP, 2 runs (1 atoms): 8 to 11 s each on 16 vCPUs (AMD EPYC).", "PBEsol bands of a bulk crystal, in VASP (1 atoms): 111 s on 16 vCPUs (AMD EPYC).", "r²SCAN relaxation of a bulk crystal, in VASP, 2 runs (1 atoms): 14 to 28 s each on 16 vCPUs (AMD EPYC).", "r²SCAN bands of a bulk crystal, in VASP (1 atoms): 319 s on 16 vCPUs (AMD EPYC).", "RPBE relaxation of a bulk crystal, in VASP, 2 runs (1 atoms): 6 to 22 s each on 16 vCPUs (AMD EPYC).", "RPBE bands of a bulk crystal, in VASP (1 atoms): 39 s on 16 vCPUs (AMD EPYC).", "PBEsol relaxation of a wire, in VASP, 3 runs (55 atoms): 1,737 to 8,523 s each on 32 vCPUs (Intel Xeon).", "PBEsol single point of a wire, in VASP, 2 runs (55 atoms): 2,606 to 7,656 s each on 32 vCPUs (AMD EPYC, Intel Xeon).", "PBEsol bands of a wire, in VASP (55 atoms): 8,128 s on 32 vCPUs (Intel Xeon).", "PBEsol single point of a bulk crystal, in VASP (1 atoms): 15 s on 16 vCPUs (Intel Xeon).", "r²SCAN bands of a wire, in VASP (55 atoms): 9,220 s on 32 vCPUs (AMD EPYC).", "r²SCAN single point of a bulk crystal, in VASP (1 atoms): 51 s on 16 vCPUs (AMD EPYC).", "RPBE bands of a wire, in VASP (55 atoms): 9,103 s on 32 vCPUs (Intel Xeon).", "RPBE single point of a bulk crystal, in VASP (1 atoms): 38 s on 16 vCPUs (AMD EPYC)."]}